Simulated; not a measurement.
{"material": "Ni₂P on 4H-SiC(0001)", "family": "contacts to silicon carbide", "design": {"semiconductor": "4H-SiC", "face": "(0001)", "contact": "Ni2P"}, "name": "Ni₂P on 4H-SiC(0001)", "semiconductor": "4H-SiC", "semiconductor_face": "(0001)", "contact": "Ni2P", "contact_structure": "relaxed from COD 1537576", "contact_space_group": "P-62m", "spin": "none, so any magnetic order is left out", "terminating_element": null, "segregated_element": null, "method": "Periodic cells of alternating semiconductor and contact, each with two interfaces and its own orientation of the contact, which takes the strain. The learned potential PET-MAD chose each cell's endings and arrangement. Our DFT code then relaxed all but the semiconductor's middle in r²SCAN (PAW, 480 eV). A barrier joins r²SCAN's Fermi level to the bulk's HSE06 band edges through the electrostatic potential in that middle, with spin–orbit coupling in the valence edge. It is the named face's, and the interface energy is the mean of that face's and the opposite one's. The interface energy is against the bulk semiconductor and the strained contact, whose strain energy is the learned potential's, at the chemical potentials given, which are in the middle of any range that is left free, and against the pure element for any added atoms. That with no reservoir has each cell at the potentials that favour it least, of those that the two crystals allow. A relaxation has settled once its forces are under 0.12 eV/Å and the next step promises under 0.03 eV, or once they are under 0.35 eV/Å and two steps have gained under 0.03 eV.", "check_against_measurements": {"summary": "This method failed its comparison with measurements on such contacts. Against 8 published barriers of cleanly laid or reacted contacts on bare 6H-SiC, it was 0.39 eV off (root mean square), and 0.18 eV too high on average. Seven more, on oxygen-covered 3C-SiC, were 0.71 eV too low. Over all 15, the difference between two contacts was 0.51 eV off, which is worse than the 0.41 eV of predicting none, and had the right sign in only 12 of 23 pairs that differ by 0.2 eV or more. Most compounds, and interface energies, are unchecked. The calculated gaps are 0.11 to 0.14 eV under the measured ones in Hara's thesis (Kyoto University). So these values are this method's, and aren't known to be a real contact's.", "properties": {}}, "notes": ["on this polar face the barrier is rough, as the potential's slope in the semiconductor's middle is followed in a straight line to the face", "every interface is clean and at 0 K; the search lets the outer 3 to 4 Å of each crystal mix, which for a reactive metal can take up most or all of the contact, as that may be only 11 Å thick", "the search is short and can miss the lowest arrangement, and the barriers have no image lowering or band bending", "the k-mesh is shifted to leave out the zone's centre, so states at a band's very edge aren't sampled; a negative barrier means that the Fermi level lies in the band, and its size is rough", "VASP supplied the band edges' small steps from the k-mesh to the true extrema, and the spin–orbit shift", "the search could add or remove outer atoms, so the element that meets the contact needn't be the one that usually ends this face"], "electron_barrier_eV": 1.56, "hole_barrier_eV": 1.57, "hse06_band_gap_eV": 3.14, "interface_energy_J_per_m2": 1.41, "interface_energy_with_no_reservoir_J_per_m2": 1.87, "values_are": "means over the cells", "cells_without_a_result": 0, "barrier_standard_error_eV": 0.19, "barrier_standard_error_is": "from the 0.27 eV by which such a contact's cells usually scatter", "chemical_potentials_against_the_elements_eV": {"Si": -0.36, "C": -0.36, "Ni": -0.37, "P": -0.74}, "cells": [{"contact_face": "(0001)", "contact_strains_percent": [5.9, 5.9], "area_angstrom2": 32.8, "formula": "C36Ni27P13Si40", "electron_barrier_eV": 1.67, "hole_barrier_eV": 1.47, "interface_energy_J_per_m2": 1.31, "rough_electron_barrier_at_the_opposite_face_eV": 1.73, "k_mesh": [6, 6, 1], "largest_force_eV_per_angstrom": 0.101, "relaxation_settled": true, "thickest_mixed_layer_angstrom": 1.2, "contact_atoms": 40, "contact_atoms_over_3.6_angstrom_from_the_semiconductors": 26, "structure_from_the_learned_potential": {"lattice_angstrom": [[6.152, 0.0, 0.0], [-3.076, 5.327, 0.0], [-0.137, 0.489, 38.476]], "species": ["P", "P", "Ni", "Ni", "Ni", "Ni", "Ni", "P", "Ni", "P", "Ni", "Ni", "Si", "Ni", "Si", "Si", "Si", "C", "C", "C", "C", "Si", "Si", "Si", "Si", "C", "C", "C", "C", "Si", "Si", "Si", "Si", "C", "C", "C", "C", "Si", "Si", "Si", "Si", "C", "C", "C", "C", "Si", "Si", "Si", "Si", "C", "C", "C", "C", "Si", "Si", "Si", "Si", "C", "C", "C", "C", "Si", "Si", "Si", "Si", "C", "C", "C", "C", "Si", "Si", "Si", "Si", "C", "C", "C", "C", "Si", "Si", "Si", "Si", "C", "C", "C", "C", "Si", "Si", "Si", "Si", "P", "Ni", "Ni", "Ni", "P", "P", "Ni", "Ni", "Ni", "Ni", "Ni", "Ni", "P", "P", "Ni", "P", "Ni", "Ni", "P", "Ni", "Ni", "P", "Ni", "Ni", "P", "Ni", "Ni"], "cartesian_positions_angstrom": [[0.173, 1.274, -16.687], [3.222, 3.046, -16.729], [0.96, 3.336, -16.828], [4.138, 1.002, -16.636], [-1.533, 4.821, -16.605], [2.451, 4.516, -15.237], [2.144, 1.636, -15.216], [0.214, 4.835, -15.111], [-0.791, 2.798, -15.076], [0.451, 1.61, -13.671], [-1.668, 4.961, -13.732], [4.29, 0.906, -13.694], [3.262, 2.998, -13.619], [-0.963, 2.874, -12.425], [2.688, 5.126, -12.305], [0.044, 4.981, -12.201], [1.398, 2.971, -12.089], [-1.505, 2.681, -10.452], [3.028, 5.311, -10.428], [3.066, 0.007, -10.357], [1.552, 2.649, -10.292], [3.133, 1.792, -9.805], [-1.557, 4.416, -9.808], [-0.034, 1.776, -9.791], [1.518, 4.442, -9.699], [-1.551, 4.442, -7.896], [3.092, 1.777, -7.888], [-0.003, 1.763, -7.884], [1.534, 4.44, -7.838], [1.544, 0.889, -7.262], [-0.015, 3.544, -7.25], [3.081, 3.546, -7.239], [4.615, 0.892, -7.231], [-0.004, 3.549, -5.353], [1.54, 0.889, -5.357], [3.076, 3.55, -5.346], [4.614, 0.888, -5.341], [1.536, 4.438, -4.727], [3.076, 1.775, -4.724], [-1.538, 4.44, -4.727], [0.002, 1.775, -4.726], [1.538, 4.44, -2.836], [3.076, 1.776, -2.836], [-1.538, 4.44, -2.836], [0.0, 1.776, -2.836], [0.0, 0.0, -2.205], [-1.538, 2.664, -2.205], [3.076, 0.0, -2.205], [1.538, 2.664, -2.205], [0.0, 0.0, -0.312], [-1.538, 2.664, -0.312], [3.076, 0.0, -0.312], [1.538, 2.664, -0.312], [1.538, 4.44, 0.312], [3.076, 1.776, 0.312], [-1.538, 4.44, 0.312], [0.0, 1.776, 0.312], [1.538, 4.44, 2.199], [3.076, 1.776, 2.199], [-1.538, 4.44, 2.199], [0.0, 1.776, 2.199], [0.0, 3.552, 2.83], [1.538, 0.888, 2.83], [3.076, 3.552, 2.83], [4.614, 0.888, 2.83], [-0.003, 3.552, 4.726], [1.54, 0.892, 4.726], [3.076, 3.553, 4.725], [4.617, 0.887, 4.726], [1.536, 4.437, 5.348], [3.081, 1.777, 5.348], [-1.54, 4.445, 5.348], [0.0, 1.777, 5.352], [1.531, 4.429, 7.237], [-1.545, 4.454, 7.238], [3.091, 1.778, 7.238], [0.001, 1.778, 7.247], [0.001, 5.329, 7.867], [1.553, 2.652, 7.87], [3.057, 5.324, 7.87], [-1.532, 2.685, 7.869], [-0.001, 5.329, 9.764], [-1.515, 2.721, 9.77], [1.574, 2.618, 9.772], [3.015, 5.323, 9.771], [0.0, 1.779, 10.336], [-1.568, 4.502, 10.428], [3.143, 1.772, 10.429], [1.499, 4.387, 10.432], [0.005, 1.784, 12.601], [-1.652, 5.24, 12.652], [3.83, 1.492, 12.657], [0.924, 3.943, 12.667], [3.087, 3.559, 12.646], [0.002, 5.336, 14.109], [5.471, 0.089, 14.156], [-1.131, 3.232, 14.155], [1.825, 2.017, 14.156], [0.881, 3.869, 15.637], [-1.691, 5.302, 15.675], [3.913, 1.487, 15.671], [0.008, 1.778, 15.687], [3.083, 3.553, 15.629], [-1.14, 3.275, 17.197], [0.02, 5.312, 17.198], [1.887, 2.055, 17.189], [2.361, 5.316, 17.189], [0.002, 1.777, 18.733], [0.878, 3.834, 18.785], [-1.718, 5.336, 18.696], [3.09, 3.556, 18.704], [3.939, 1.488, 18.704], [-1.241, 3.307, 20.235], [-0.01, 5.358, 20.257], [1.922, 2.004, 20.272], [2.388, 5.375, 20.279]]}, "structure_relaxed_in_r2scan": {"lattice_angstrom": [[6.152, 0.0, 0.0], [-3.076, 5.327, 0.0], [-0.15, 0.513, 38.446]], "species": ["P", "P", "Ni", "Ni", "Ni", "Ni", "Ni", "P", "Ni", "P", "Ni", "Ni", "Si", "Ni", "Si", "Si", "Si", "C", "C", "C", "C", "Si", "Si", "Si", "Si", "C", "C", "C", "C", "Si", "Si", "Si", "Si", "C", "C", "C", "C", "Si", "Si", "Si", "Si", "C", "C", "C", "C", "Si", "Si", "Si", "Si", "C", "C", "C", "C", "Si", "Si", "Si", "Si", "C", "C", "C", "C", "Si", "Si", "Si", "Si", "C", "C", "C", "C", "Si", "Si", "Si", "Si", "C", "C", "C", "C", "Si", "Si", "Si", "Si", "C", "C", "C", "C", "Si", "Si", "Si", "Si", "P", "Ni", "Ni", "Ni", "P", "P", "Ni", "Ni", "Ni", "Ni", "Ni", "Ni", "P", "P", "Ni", "P", "Ni", "Ni", "P", "Ni", "Ni", "P", "Ni", "Ni", "P", "Ni", "Ni"], "cartesian_positions_angstrom": [[0.177, 1.24, -16.66], [3.234, 3.02, -16.707], [0.946, 3.305, -16.836], [4.14, 0.974, -16.65], [-1.524, 4.799, -16.637], [2.427, 4.483, -15.248], [2.129, 1.624, -15.228], [0.202, 4.836, -15.093], [-0.843, 2.823, -15.099], [0.435, 1.608, -13.692], [-1.679, 4.96, -13.73], [4.311, 0.916, -13.724], [3.259, 2.985, -13.592], [-0.915, 2.858, -12.436], [2.675, 5.148, -12.277], [0.056, 4.991, -12.196], [1.402, 2.974, -12.093], [-1.501, 2.689, -10.436], [3.031, 5.319, -10.418], [3.064, 0.012, -10.36], [1.553, 2.655, -10.298], [3.132, 1.798, -9.803], [-1.555, 4.424, -9.798], [-0.028, 1.782, -9.781], [1.518, 4.445, -9.693], [-1.548, 4.448, -7.89], [3.093, 1.782, -7.889], [-0.001, 1.769, -7.879], [1.534, 4.445, -7.839], [1.545, 0.894, -7.259], [-0.014, 3.549, -7.247], [3.082, 3.55, -7.24], [4.615, 0.898, -7.23], [-0.004, 3.552, -5.351], [1.541, 0.891, -5.356], [3.077, 3.552, -5.347], [4.615, 0.89, -5.342], [1.537, 4.44, -4.726], [3.076, 1.777, -4.723], [-1.538, 4.442, -4.726], [0.002, 1.776, -4.725], [1.538, 4.44, -2.836], [3.076, 1.776, -2.836], [-1.538, 4.44, -2.836], [0.0, 1.776, -2.836], [0.0, 0.0, -2.205], [-1.538, 2.664, -2.205], [3.076, 0.0, -2.205], [1.538, 2.664, -2.205], [0.0, 0.0, -0.312], [-1.538, 2.664, -0.312], [3.076, 0.0, -0.312], [1.538, 2.664, -0.312], [1.538, 4.44, 0.312], [3.076, 1.776, 0.312], [-1.538, 4.44, 0.312], [0.0, 1.776, 0.312], [1.538, 4.44, 2.199], [3.076, 1.776, 2.199], [-1.538, 4.44, 2.199], [0.0, 1.776, 2.199], [0.0, 3.552, 2.83], [1.538, 0.888, 2.83], [3.076, 3.552, 2.83], [4.614, 0.888, 2.83], [-0.004, 3.552, 4.725], [1.54, 0.892, 4.725], [3.076, 3.552, 4.724], [4.616, 0.885, 4.725], [1.536, 4.435, 5.348], [3.081, 1.777, 5.348], [-1.541, 4.444, 5.348], [0.0, 1.776, 5.352], [1.531, 4.428, 7.237], [-1.546, 4.453, 7.236], [3.09, 1.778, 7.237], [0.0, 1.777, 7.245], [-0.0, 5.328, 7.866], [1.552, 2.65, 7.873], [3.055, 5.324, 7.872], [-1.532, 2.685, 7.871], [-0.001, 5.328, 9.764], [-1.518, 2.716, 9.768], [1.572, 2.624, 9.772], [3.021, 5.32, 9.77], [-0.0, 1.777, 10.337], [-1.566, 4.5, 10.432], [3.141, 1.77, 10.433], [1.498, 4.389, 10.438], [0.008, 1.782, 12.59], [-1.674, 5.221, 12.68], [3.829, 1.518, 12.678], [0.951, 3.932, 12.7], [3.088, 3.556, 12.614], [0.003, 5.346, 14.071], [5.481, 0.111, 14.19], [-1.126, 3.217, 14.186], [1.808, 2.019, 14.191], [0.858, 3.907, 15.657], [-1.656, 5.3, 15.706], [3.893, 1.47, 15.71], [0.007, 1.784, 15.672], [3.075, 3.559, 15.555], [-1.132, 3.26, 17.216], [0.026, 5.313, 17.208], [1.869, 2.08, 17.206], [2.378, 5.286, 17.202], [0.011, 1.765, 18.731], [0.856, 3.853, 18.782], [-1.682, 5.327, 18.687], [3.085, 3.55, 18.679], [3.939, 1.469, 18.69], [-1.26, 3.296, 20.206], [0.001, 5.368, 20.254], [1.92, 1.999, 20.233], [2.403, 5.356, 20.248]]}}, {"contact_face": "(10-10)", "contact_strains_percent": [6.0, 5.9], "area_angstrom2": 65.5, "formula": "C72Ni51P24Si80", "electron_barrier_eV": 1.46, "hole_barrier_eV": 1.68, "interface_energy_J_per_m2": 1.5, "rough_electron_barrier_at_the_opposite_face_eV": 0.97, "k_mesh": [4, 4, 1], "largest_force_eV_per_angstrom": 0.059, "relaxation_settled": true, "thickest_mixed_layer_angstrom": 0.0, "contact_atoms": 75, "contact_atoms_over_3.6_angstrom_from_the_semiconductors": 50, "structure_from_the_learned_potential": {"lattice_angstrom": [[6.152, 0.0, 0.0], [0.0, 10.655, 0.0], [1.184, 2.079, 37.821]], "species": ["Ni", "Ni", "Ni", "Ni", "Ni", "Ni", "P", "P", "P", "Ni", "P", "P", "P", "Ni", "Ni", "Ni", "Ni", "Ni", "Ni", "Ni", "Ni", "Si", "Si", "Si", "Si", "Si", "Si", "Si", "Si", "C", "C", "C", "C", "C", "C", "C", "C", "Si", "Si", "Si", "Si", "Si", "Si", "Si", "Si", "C", "C", "C", "C", "C", "C", "C", "C", "Si", "Si", "Si", "Si", "Si", "Si", "Si", "Si", "C", "C", "C", "C", "C", "C", "C", "C", "Si", "Si", "Si", "Si", "Si", "Si", "Si", "Si", "C", "C", "C", "C", "C", "C", "C", "C", "Si", "Si", "Si", "Si", "Si", "Si", "Si", "Si", "C", "C", "C", "C", "C", "C", "C", "C", "Si", "Si", "Si", "Si", "Si", "Si", "Si", "Si", "C", "C", "C", "C", "C", "C", "C", "C", "Si", "Si", "Si", "Si", "Si", "Si", "Si", "Si", "C", "C", "C", "C", "C", "C", "C", "C", "Si", "Si", "Si", "Si", "Si", "Si", "Si", "Si", "C", "C", "C", "C", "C", "C", "C", "C", "Si", "Si", "Si", "Si", "Si", "Si", "Si", "Si", "C", "C", "C", "C", "C", "C", "C", "C", "Si", "Si", "Si", "Si", "Si", "Si", "Si", "Si", "Ni", "P", "P", "P", "Ni", "Ni", "Ni", "Ni", "Ni", "Ni", "Ni", "Ni", "P", "P", "P", "Ni", "Ni", "Ni", "Ni", "Ni", "Ni", "P", "P", "P", "Ni", "Ni", "Ni", "Ni", "Ni", "Ni", "P", "P", "P", "Ni", "Ni", "Ni", "Ni", "Ni", "Ni", "P", "P", "P", "Ni", "Ni", "Ni", "Ni", "Ni", "Ni", "P", "P", "P", "Ni", "Ni", "Ni"], "cartesian_positions_angstrom": [[2.011, 8.411, -16.058], [5.574, 2.916, -16.072], [1.651, 1.274, -16.042], [1.956, 4.919, -16.026], [5.619, 10.35, -16.0], [5.92, 6.708, -15.986], [3.976, 1.278, -15.892], [4.282, 4.763, -15.836], [4.353, 8.48, -15.682], [3.167, 2.991, -14.739], [1.582, 6.777, -14.62], [1.205, 10.024, -14.681], [0.928, 2.974, -14.54], [3.661, 6.18, -14.186], [5.16, 4.165, -13.74], [2.867, 8.588, -13.699], [5.332, 9.302, -13.698], [4.685, 1.133, -13.676], [1.726, 1.175, -13.523], [1.53, 4.782, -13.504], [5.945, 6.796, -13.46], [3.239, 10.533, -12.441], [1.091, 8.256, -12.367], [0.115, 0.156, -12.31], [4.4, 7.804, -12.286], [3.339, 4.987, -12.274], [4.355, 2.723, -12.195], [1.949, 2.901, -12.182], [6.125, 5.201, -12.061], [3.107, 10.634, -10.494], [1.445, 8.001, -10.47], [4.554, 7.975, -10.416], [0.018, 0.041, -10.42], [3.115, 5.312, -10.387], [1.556, 2.694, -10.349], [4.635, 2.656, -10.33], [0.004, 5.301, -10.254], [1.546, 9.776, -9.822], [3.012, 7.103, -9.816], [4.625, 9.771, -9.815], [3.091, 1.75, -9.766], [0.022, 1.793, -9.754], [6.105, 7.113, -9.754], [1.575, 4.438, -9.697], [4.611, 4.415, -9.676], [1.545, 9.768, -7.92], [4.621, 9.767, -7.917], [3.047, 7.104, -7.913], [3.08, 1.757, -7.878], [6.133, 7.109, -7.878], [0.012, 1.778, -7.87], [1.551, 4.44, -7.835], [4.61, 4.432, -7.823], [3.077, 8.881, -7.269], [0.004, 8.886, -7.258], [4.623, 0.88, -7.248], [1.544, 0.878, -7.244], [4.593, 6.223, -7.238], [1.526, 6.223, -7.231], [0.007, 3.546, -7.212], [3.078, 3.533, -7.211], [3.077, 8.88, -5.369], [0.002, 8.883, -5.363], [4.617, 0.884, -5.355], [3.076, 3.543, -5.333], [1.54, 0.883, -5.353], [0.002, 3.549, -5.334], [4.606, 6.22, -5.35], [1.534, 6.219, -5.346], [4.615, 9.766, -4.727], [1.54, 9.765, -4.726], [0.002, 1.77, -4.72], [4.613, 4.439, -4.718], [3.077, 1.768, -4.718], [1.538, 4.439, -4.716], [-0.004, 7.108, -4.724], [3.073, 7.108, -4.722], [4.614, 9.767, -2.836], [1.538, 9.767, -2.836], [0.0, 1.776, -2.836], [4.614, 4.44, -2.836], [3.076, 1.776, -2.836], [1.538, 4.44, -2.836], [0.0, 7.103, -2.836], [3.076, 7.103, -2.836], [0.0, 0.0, -2.205], [3.076, 0.0, -2.205], [1.538, 2.664, -2.205], [0.0, 5.327, -2.205], [4.614, 2.664, -2.205], [3.076, 5.327, -2.205], [1.538, 7.991, -2.205], [4.614, 7.991, -2.205], [0.0, 0.0, -0.312], [3.076, 0.0, -0.312], [1.538, 2.664, -0.312], [0.0, 5.327, -0.312], [4.614, 2.664, -0.312], [3.076, 5.327, -0.312], [1.538, 7.991, -0.312], [4.614, 7.991, -0.312], [4.614, 9.767, 0.312], [1.538, 9.767, 0.312], [0.0, 1.776, 0.312], [4.614, 4.44, 0.312], [3.076, 1.776, 0.312], [1.538, 4.44, 0.312], [0.0, 7.103, 0.312], [3.076, 7.103, 0.312], [4.614, 9.767, 2.199], [1.538, 9.767, 2.199], [0.0, 1.776, 2.199], [4.614, 4.44, 2.199], [3.076, 1.776, 2.199], [1.538, 4.44, 2.199], [0.0, 7.103, 2.199], [3.076, 7.103, 2.199], [3.076, 8.879, 2.83], [0.0, 8.879, 2.83], [4.614, 0.888, 2.83], [3.076, 3.552, 2.83], [1.538, 0.888, 2.83], [0.0, 3.552, 2.83], [4.614, 6.215, 2.83], [1.538, 6.215, 2.83], [3.077, 8.876, 4.728], [-0.002, 8.882, 4.736], [4.612, 0.885, 4.724], [3.078, 3.551, 4.726], [1.538, 0.886, 4.718], [0.002, 3.558, 4.725], [4.615, 6.218, 4.73], [1.538, 6.223, 4.732], [4.606, 9.766, 5.357], [1.544, 9.767, 5.345], [0.001, 1.778, 5.33], [4.613, 4.443, 5.351], [3.074, 1.77, 5.342], [1.544, 4.447, 5.346], [-0.004, 7.108, 5.362], [3.079, 7.101, 5.359], [0.004, 1.777, 7.206], [1.551, 9.767, 7.235], [1.552, 4.453, 7.234], [3.067, 1.769, 7.234], [4.614, 4.438, 7.246], [3.082, 7.099, 7.259], [6.145, 7.112, 7.266], [4.599, 9.774, 7.264], [0.011, 10.657, 7.83], [4.613, 2.647, 7.833], [1.534, 2.679, 7.839], [0.012, 5.317, 7.865], [1.55, 7.997, 7.87], [3.06, 0.013, 7.903], [4.598, 8.0, 7.903], [3.083, 5.329, 7.908], [0.028, 10.655, 9.694], [4.621, 2.615, 9.711], [1.525, 2.698, 9.712], [1.553, 7.986, 9.751], [0.02, 5.306, 9.762], [3.108, 5.318, 9.848], [4.587, 8.016, 9.853], [3.06, 0.017, 9.879], [6.155, 7.095, 10.287], [4.659, 4.368, 10.337], [0.033, 1.762, 10.345], [4.657, 9.827, 10.364], [3.043, 1.868, 10.413], [1.489, 9.74, 10.465], [1.564, 4.419, 10.512], [3.044, 7.097, 10.54], [2.602, 0.418, 12.145], [0.243, 7.04, 12.493], [5.153, 3.593, 12.485], [5.242, 10.433, 12.534], [0.423, 1.754, 12.587], [2.732, 3.147, 12.557], [0.98, 9.193, 12.719], [0.937, 4.879, 12.756], [2.49, 7.03, 12.827], [4.809, 5.709, 13.507], [4.363, 1.601, 13.534], [4.842, 8.413, 13.602], [2.187, 1.533, 13.964], [2.764, 5.031, 13.878], [2.769, 8.949, 13.928], [5.814, 3.511, 14.611], [5.95, 10.559, 14.666], [0.527, 7.038, 14.704], [3.24, 3.198, 15.212], [3.402, 6.976, 15.233], [3.379, 10.697, 15.306], [5.143, 1.694, 15.643], [5.448, 5.405, 15.616], [5.532, 8.686, 15.704], [1.583, 5.069, 15.76], [1.675, 8.89, 15.859], [1.26, 1.627, 15.917], [3.856, 5.17, 17.116], [3.98, 8.715, 17.24], [3.732, 1.691, 17.281], [2.334, 6.967, 17.132], [2.267, 10.542, 17.223], [2.136, 3.391, 17.142], [6.178, 6.996, 17.214], [6.098, 10.418, 17.279], [5.933, 3.401, 17.187], [1.453, 5.198, 18.331], [1.599, 8.724, 18.448], [1.397, 1.623, 18.42], [5.386, 5.198, 18.656], [5.52, 8.723, 18.796], [5.352, 1.562, 18.706], [3.369, 6.936, 19.14], [3.408, 10.518, 19.158], [3.112, 3.425, 19.163], [0.244, 6.905, 19.922], [0.169, 10.55, 19.949], [-0.022, 3.379, 19.805], [2.279, 5.239, 20.339], [2.57, 8.713, 20.374], [2.305, 1.593, 20.373], [4.485, 5.154, 20.608], [4.792, 8.72, 20.857], [4.5, 1.643, 20.699]]}, "structure_relaxed_in_r2scan": {"lattice_angstrom": [[6.152, 0.0, 0.0], [0.0, 10.655, 0.0], [1.137, 2.066, 37.793]], "species": ["Ni", "Ni", "Ni", "Ni", "Ni", "Ni", "P", "P", "P", "Ni", "P", "P", "P", "Ni", "Ni", "Ni", "Ni", "Ni", "Ni", "Ni", "Ni", "Si", "Si", "Si", "Si", "Si", "Si", "Si", "Si", "C", "C", "C", "C", "C", "C", "C", "C", "Si", "Si", "Si", "Si", "Si", "Si", "Si", "Si", "C", "C", "C", "C", "C", "C", "C", "C", "Si", "Si", "Si", "Si", "Si", "Si", "Si", "Si", "C", "C", "C", "C", "C", "C", "C", "C", "Si", "Si", "Si", "Si", "Si", "Si", "Si", "Si", "C", "C", "C", "C", "C", "C", "C", "C", "Si", "Si", "Si", "Si", "Si", "Si", "Si", "Si", "C", "C", "C", "C", "C", "C", "C", "C", "Si", "Si", "Si", "Si", "Si", "Si", "Si", "Si", "C", "C", "C", "C", "C", "C", "C", "C", "Si", "Si", "Si", "Si", "Si", "Si", "Si", "Si", "C", "C", "C", "C", "C", "C", "C", "C", "Si", "Si", "Si", "Si", "Si", "Si", "Si", "Si", "C", "C", "C", "C", "C", "C", "C", "C", "Si", "Si", "Si", "Si", "Si", "Si", "Si", "Si", "C", "C", "C", "C", "C", "C", "C", "C", "Si", "Si", "Si", "Si", "Si", "Si", "Si", "Si", "Ni", "P", "P", "P", "Ni", "Ni", "Ni", "Ni", "Ni", "Ni", "Ni", "Ni", "P", "P", "P", "Ni", "Ni", "Ni", "Ni", "Ni", "Ni", "P", "P", "P", "Ni", "Ni", "Ni", "Ni", "Ni", "Ni", "P", "P", "P", "Ni", "Ni", "Ni", "Ni", "Ni", "Ni", "P", "P", "P", "Ni", "Ni", "Ni", "Ni", "Ni", "Ni", "P", "P", "P", "Ni", "Ni", "Ni"], "cartesian_positions_angstrom": [[2.125, 8.386, -16.05], [5.544, 2.914, -16.027], [1.598, 1.276, -16.048], [2.003, 4.953, -16.047], [5.563, 10.356, -15.977], [5.984, 6.775, -16.018], [3.934, 1.28, -15.876], [4.272, 4.757, -15.817], [4.406, 8.454, -15.664], [3.165, 2.995, -14.742], [1.564, 6.768, -14.627], [1.207, 10.011, -14.72], [0.918, 2.925, -14.539], [3.606, 6.191, -14.197], [5.117, 4.203, -13.696], [2.871, 8.585, -13.676], [5.393, 9.3, -13.68], [4.643, 1.105, -13.658], [1.743, 1.164, -13.517], [1.529, 4.724, -13.521], [5.906, 6.814, -13.501], [3.212, 10.521, -12.426], [1.078, 8.255, -12.377], [0.097, 0.209, -12.311], [4.418, 7.833, -12.284], [3.314, 4.96, -12.285], [4.37, 2.716, -12.201], [1.952, 2.883, -12.176], [6.166, 5.247, -12.084], [3.106, 10.635, -10.483], [1.439, 8.004, -10.471], [4.555, 7.981, -10.416], [0.02, 0.05, -10.419], [3.125, 5.317, -10.401], [1.558, 2.693, -10.346], [4.632, 2.664, -10.33], [0.013, 5.306, -10.272], [1.542, 9.779, -9.821], [3.013, 7.108, -9.826], [4.626, 9.778, -9.816], [3.094, 1.752, -9.764], [0.019, 1.796, -9.754], [6.106, 7.113, -9.761], [1.58, 4.44, -9.711], [4.62, 4.42, -9.688], [1.543, 9.77, -7.914], [4.622, 9.767, -7.913], [3.045, 7.106, -7.915], [3.08, 1.758, -7.874], [6.131, 7.108, -7.878], [0.012, 1.779, -7.867], [1.554, 4.443, -7.843], [4.613, 4.434, -7.83], [3.076, 8.881, -7.272], [0.002, 8.884, -7.261], [4.624, 0.88, -7.249], [1.542, 0.879, -7.245], [4.592, 6.223, -7.245], [1.526, 6.223, -7.239], [0.009, 3.547, -7.222], [3.08, 3.536, -7.22], [3.077, 8.878, -5.368], [0.002, 8.88, -5.362], [4.617, 0.882, -5.354], [3.076, 3.541, -5.337], [1.54, 0.882, -5.352], [0.003, 3.548, -5.338], [4.604, 6.217, -5.353], [1.533, 6.216, -5.349], [4.615, 9.765, -4.728], [1.539, 9.764, -4.728], [0.002, 1.77, -4.722], [4.613, 4.439, -4.72], [3.078, 1.768, -4.72], [1.538, 4.439, -4.718], [-0.005, 7.106, -4.726], [3.071, 7.107, -4.724], [4.614, 9.767, -2.836], [1.538, 9.767, -2.836], [0.0, 1.776, -2.836], [4.614, 4.44, -2.836], [3.076, 1.776, -2.836], [1.538, 4.44, -2.836], [0.0, 7.103, -2.836], [3.076, 7.103, -2.836], [0.0, 0.0, -2.205], [3.076, 0.0, -2.205], [1.538, 2.664, -2.205], [0.0, 5.327, -2.205], [4.614, 2.664, -2.205], [3.076, 5.327, -2.205], [1.538, 7.991, -2.205], [4.614, 7.991, -2.205], [0.0, 0.0, -0.312], [3.076, 0.0, -0.312], [1.538, 2.664, -0.312], [0.0, 5.327, -0.312], [4.614, 2.664, -0.312], [3.076, 5.327, -0.312], [1.538, 7.991, -0.312], [4.614, 7.991, -0.312], [4.614, 9.767, 0.312], [1.538, 9.767, 0.312], [0.0, 1.776, 0.312], [4.614, 4.44, 0.312], [3.076, 1.776, 0.312], [1.538, 4.44, 0.312], [0.0, 7.103, 0.312], [3.076, 7.103, 0.312], [4.614, 9.767, 2.199], [1.538, 9.767, 2.199], [0.0, 1.776, 2.199], [4.614, 4.44, 2.199], [3.076, 1.776, 2.199], [1.538, 4.44, 2.199], [0.0, 7.103, 2.199], [3.076, 7.103, 2.199], [3.076, 8.879, 2.83], [0.0, 8.879, 2.83], [4.614, 0.888, 2.83], [3.076, 3.552, 2.83], [1.538, 0.888, 2.83], [0.0, 3.552, 2.83], [4.614, 6.215, 2.83], [1.538, 6.215, 2.83], [3.081, 8.87, 4.723], [0.001, 8.876, 4.729], [4.615, 0.88, 4.719], [3.081, 3.546, 4.723], [1.541, 0.88, 4.713], [0.006, 3.552, 4.723], [4.619, 6.21, 4.727], [1.543, 6.216, 4.729], [4.612, 9.762, 5.355], [1.547, 9.762, 5.343], [0.004, 1.772, 5.332], [4.618, 4.435, 5.355], [3.076, 1.766, 5.341], [1.549, 4.441, 5.35], [0.002, 7.102, 5.361], [3.085, 7.096, 5.361], [0.008, 1.77, 7.205], [1.554, 9.758, 7.226], [1.559, 4.444, 7.237], [3.072, 1.764, 7.224], [4.622, 4.426, 7.247], [3.092, 7.091, 7.258], [6.156, 7.1, 7.26], [4.61, 9.764, 7.253], [0.019, 10.652, 7.832], [4.615, 2.634, 7.846], [1.54, 2.668, 7.846], [0.019, 5.31, 7.87], [1.56, 7.989, 7.873], [3.068, 0.004, 7.884], [4.612, 7.992, 7.905], [3.094, 5.319, 7.914], [0.04, 10.655, 9.693], [4.62, 2.601, 9.722], [1.535, 2.676, 9.719], [1.571, 7.98, 9.752], [0.036, 5.3, 9.767], [3.125, 5.306, 9.847], [4.613, 8.006, 9.848], [3.074, 0.002, 9.83], [6.18, 7.089, 10.303], [4.674, 4.355, 10.347], [0.037, 1.758, 10.369], [4.67, 9.82, 10.352], [3.045, 1.83, 10.438], [1.506, 9.741, 10.464], [1.587, 4.399, 10.51], [3.068, 7.086, 10.542], [2.627, 0.378, 12.338], [0.29, 7.068, 12.505], [5.156, 3.631, 12.505], [5.152, 10.441, 12.558], [0.381, 1.704, 12.613], [2.766, 3.193, 12.54], [0.934, 9.247, 12.698], [0.957, 4.899, 12.733], [2.547, 7.064, 12.832], [4.849, 5.718, 13.519], [4.343, 1.661, 13.581], [4.852, 8.405, 13.602], [2.116, 1.685, 13.99], [2.769, 5.092, 13.912], [2.763, 9.001, 13.9], [5.87, 3.497, 14.599], [5.875, 10.571, 14.682], [0.522, 7.031, 14.705], [3.207, 3.262, 15.241], [3.448, 6.992, 15.226], [3.23, 10.785, 15.238], [5.104, 1.716, 15.668], [5.439, 5.379, 15.639], [5.523, 8.68, 15.695], [1.578, 5.124, 15.806], [1.679, 8.883, 15.84], [1.185, 1.641, 15.945], [3.823, 5.173, 17.118], [3.979, 8.685, 17.228], [3.646, 1.717, 17.261], [2.317, 6.975, 17.107], [2.203, 10.565, 17.199], [2.067, 3.413, 17.167], [6.214, 7.035, 17.226], [6.068, 10.408, 17.286], [5.892, 3.422, 17.18], [1.41, 5.207, 18.361], [1.622, 8.742, 18.435], [1.331, 1.641, 18.432], [5.355, 5.22, 18.654], [5.543, 8.712, 18.756], [5.29, 1.56, 18.683], [3.375, 6.924, 19.094], [3.419, 10.522, 19.096], [3.056, 3.428, 19.162], [0.322, 6.912, 19.965], [0.21, 10.561, 19.95], [-0.047, 3.384, 19.807], [2.231, 5.267, 20.371], [2.601, 8.725, 20.345], [2.24, 1.558, 20.392], [4.435, 5.151, 20.587], [4.825, 8.696, 20.787], [4.439, 1.65, 20.658]]}}], "notes_on_the_results": {"notes": ["the search could add or remove atoms at the chemical potentials given, as if from a reservoir, and the interface energy includes what that gained; had the two crystals been their only source, with pure elements left over, the same cells would give 1.87 J/m², or less if those elements reacted in turn"]}, "run_times": ["structure search with the learned potential PET-MAD, 2 runs (116 to 227 atoms): 477 to 1,296 s each on 16 vCPUs (AMD EPYC).", "r²SCAN relaxation in our DFT code, 2 runs (116 to 227 atoms): 97 to 487 s each on 16 vCPUs (AMD EPYC, Intel Xeon).", "r²SCAN single point in our DFT code (116 atoms): 631 s on 16 vCPUs (AMD EPYC).", "r²SCAN single point in our DFT code (227 atoms): 397 s on 16 vCPUs (Intel Xeon)."]}